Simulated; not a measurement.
{"formula": "ZnS", "space_group": "F-43m", "property": "lattice thermal conductivity", "of": {"temperature_K": 600}, "method": {"name": "the phonons' Boltzmann equation with three-phonon, four-phonon and isotope scattering, and wave-like tunnelling between branches, on forces from r²SCAN", "program": "The DFT code, phono3py 4.13 and FourPhonon 1.3, with our own scripts for the force constants", "known_error": "In our test of r²SCAN near 300 K on 7 crystals with such strongly damped phonons, it was typically a factor of 1.4 from the measured value, and mostly too low."}, "notes": ["The conductivity is a mean over directions, for the perfect lattice as it is at 0 K, whether or not that survives to this temperature.", "The force constants were fitted to the forces in 76 randomly displaced supercells, with Born charges found by perturbation theory with r²SCAN.", "The strongest bonds set the cubic forces' share, which says little of a loosely held atom.", "The carriers' medians are weighted by the heat that each mode carries, and that of the free path needn't be the product of the other two. These medians follow whichever modes still carry the heat, so more scattering can raise them.", "Branches are counted from the lowest at each wavevector.", "The phonons' mesh has 9,261 wavevectors, and a listed mode's share of the heat is that of all its equivalent wavevectors together. The modes nearest Γ also stand for the longer waves that the mesh misses, so their shares, and those of the lowest frequencies, depend on the mesh. The four-phonon rates are sampled at random, so the lifetime and share of a mode that is scattered mostly that way can be far off.", "Tunnelling between branches is in the conductivity, and is left out of the shares of the heat and of the medians. Tunnelling isn't calculated again for any figure in grains, with one isotope or without four-phonon scattering.", "The grains' walls are taken to scatter every phonon.", "Wavevectors q are in the reciprocal axes of the conventional cell.", "The remaining notes are on the crystal's structure and ground state.", "The gap in r²SCAN is typically 20 to 30% too narrow, by our tests."], "caution": "Some of these results are doubtful; see the notes after them.", "values": {"conductivity_W_per_m_K": 15, "isotopically_pure_conductivity_W_per_m_K": 16, "conductivity_in_100_nm_grains_W_per_m_K": 7.0, "lattice_thermal_diffusivity_mm2_per_s": 7.2, "isochoric_heat_capacity_MJ_per_m3_K": 2.06, "heat_carriers": {"median_free_path_nm": 120, "median_speed_km_per_s": 2.7, "median_lifetime_ps": 39, "percent_of_heat_capacity_that_carries_half_the_heat": 1.1}, "frequency_below_which_heat_is_carried_cm-1": {"50%": 56, "90%": 108}, "percent_of_heat_by_frequency_cm-1": {"0 to 20": 14, "20 to 40": 15, "40 to 60": 26, "60 to 80": 24, "80 to 100": 10, "100 to 120": 3, "120 to 140": 4, "over 140": 4}, "percent_of_heat_by_branch": {"1": 33, "2": 32, "3": 35, "4": 0, "5": 0, "6": 0}, "modes_that_carry_the_most_heat": [{"branch": 2, "at": "q = (1/21, 1/21, 1/21)", "equivalent_wavevectors": 8, "frequency_cm-1": 14, "speed_km_per_s": 2.7, "lifetime_ps": 500, "percent_of_heat": 4.0}, {"branch": 1, "at": "q = (1/21, 1/21, 1/21)", "equivalent_wavevectors": 8, "frequency_cm-1": 14, "speed_km_per_s": 2.7, "lifetime_ps": 500, "percent_of_heat": 4.0}, {"branch": 3, "at": "q = (1/7, 1/21, 1/21)", "equivalent_wavevectors": 24, "frequency_cm-1": 54, "speed_km_per_s": 5.5, "lifetime_ps": 54, "percent_of_heat": 4.0}, {"branch": 3, "at": "q = (2/21, 0, 0)", "equivalent_wavevectors": 6, "frequency_cm-1": 30, "speed_km_per_s": 5.1, "lifetime_ps": 160, "percent_of_heat": 3.2}, {"branch": 3, "at": "q = (2/21, 2/21, 0)", "equivalent_wavevectors": 12, "frequency_cm-1": 46, "speed_km_per_s": 5.4, "lifetime_ps": 82, "percent_of_heat": 3.2}, {"branch": 3, "at": "q = (1/21, 1/21, 1/21)", "equivalent_wavevectors": 8, "frequency_cm-1": 31, "speed_km_per_s": 6.0, "lifetime_ps": 56, "percent_of_heat": 2.3}, {"branch": 3, "at": "q = (4/21, 2/21, 0)", "equivalent_wavevectors": 24, "frequency_cm-1": 70, "speed_km_per_s": 5.0, "lifetime_ps": 41, "percent_of_heat": 2.3}, {"branch": 1, "at": "q = (2/21, 2/21, 0)", "equivalent_wavevectors": 12, "frequency_cm-1": 19, "speed_km_per_s": 2.2, "lifetime_ps": 330, "percent_of_heat": 2.2}], "heat_capacity_weighted_anharmonic_linewidth_percent_of_frequency": 4.0, "cubic_forces_at_classical_thermal_displacements_percent_of_harmonic": 29, "four_phonon_percent_of_heat_carrying_phonons_scattering": 32, "tunnelling_percent_of_conductivity": 2}, "structure": {"cell": {"a": 5.39}, "sites": [["Zn", "4a", 0, 0, 0], ["S", "4c", 0.25, 0.25, 0.25]], "relaxed_in": "r²SCAN", "starting_structure": "a measured one from the Crystallography Open Database"}, "measured": ["The measured thermal conductivity of the lattice is 27 W/(m K), at 300 K (quoted by Toher et al., arXiv:1407.7789, 2014).", "Defects scatter too, so a real sample's value tends to lie below a perfect crystal's."], "ground_state": {"method": "r²SCAN", "program": "dft", "energy_above_hull_meV_per_atom": 0, "magnetic_order": "none"}, "notes_on_the_results": {"notes": ["The conductivity would be 56% higher without four-phonon scattering, and 2% lower in the relaxation-time approximation.", "Our own correction for the longest sound waves, which phono3py's mesh samples poorly, gives 9% of the conductivity.", "At 600 K its phonons are strongly damped. Heat then also shifts their frequencies, which is left out, and can change the value by a third or more.", "A separate calculation of its harmonic spectrum, by frozen waves, found no imaginary mode at its own wavevectors."]}, "run_times": {"this_property": ["Drawing of randomly displaced supercells: 1 s on 4 vCPUs (AMD EPYC).", "r²SCAN single point, 74 runs: from 7 s (18 atoms, 12 k-points) to 31 s (28 atoms, 18 k-points) on 4 vCPUs (AMD EPYC), summing to 19 min.", "r²SCAN single point, 6 runs: from 12 s (32 atoms, 15 k-points) to 18 s (30 atoms, 32 k-points) on 16 vCPUs, summing to 89 s.", "r²SCAN DFPT permittivity and Born charges with their ground state (2 atoms, 7×7×7 k-mesh, 8×8×8 k-mesh for the field's response in a reduced basis): 44 s on 4 vCPUs (Intel Xeon).", "phono3py and FourPhonon, phonon Boltzmann transport with three-phonon scattering and randomly sampled four-phonon processes, after a fit of force constants to given forces (2 atoms, 9,261 three-phonon q-points): 1.7 min on 16 vCPUs (AMD EPYC).", "Together these used 2.2 vCPU-hours."]}}